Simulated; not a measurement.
{"formula": "Ba4MnRuO8", "space_group": "Cmmm", "property": "band gap and magnetic moments under pressure", "method": {"name": "r²SCAN+U (U = 1.7 eV on Mn), from cells of slightly less and more volume with the shape and atoms relaxed, at 0 K", "program": "dft", "known_error": "In our tests of r²SCAN on nine mostly stiff crystals without moments, the gap's dE/d ln V was on average 1.0 eV from the measured one and its dE/dP 7 meV per GPa, though a soft crystal's error per GPa can be many times that, and those tests say nothing of a magnet's slopes."}, "notes": ["The remaining notes are on the crystal's structure and ground state.", "r²SCAN+U can choose the wrong magnetic order, or give one to a crystal that really has none."], "caution": "The crystal's structure or ground state is in some doubt; see the notes after the results.", "values": {"gap_slope_with_pressure_meV_per_GPa": -12.4, "gap_slope_with_log_volume_eV": 1.32, "least_direct_gap_slope_with_log_volume_eV": 4.87, "log_moment_slope_with_log_volume": 0.29, "hydrostatic_bulk_modulus_GPa": 106}, "structure": {"cell": {"a": 5.75, "b": 13.087, "c": 5.748}, "sites": [["Ba", "4i", 0, 0.3557, 0], ["Ba", "4j", 0, 0.1425, 0.5], ["Mn", "2a", 0, 0, 0], ["Ru", "2c", 0.5, 0, 0.5], ["O", "4i", 0, 0.1476, 0], ["O", "4j", 0, 0.3477, 0.5], ["O", "8o", 0.2593, 0, 0.2587]], "relaxed_in": "r²SCAN+U (U = 1.7 eV on Mn)", "starting_structure": "a guess, made by putting other elements into another crystal's structure, and relaxing or resizing it with learned potentials"}, "ground_state": {"method": "r²SCAN+U", "program": "dft", "energy_above_hull_meV_per_atom": 0, "band_gap_eV": 0.68, "magnetic_order": "antiferromagnetic", "kind_of_order_is_decided_in_this_method": false}, "notes_on_the_results": {"notes": ["With 2% less and more volume (steps of 0.02 in ln V), and the shape and atoms relaxed, in the same magnetic order, the pressure changes by +2.25 and −2.01 GPa, which is a bulk modulus of 106 GPa. Each 1% of volume changes a by 0.33%, b by 0.34% and c by 0.33%.", "The r²SCAN+U gap changes by −27 meV when squeezed and by +26 meV when stretched, so dE/d ln V is 1.32 eV and dE/dP is −12.4 meV per GPa.", "The least direct gap changes by −101 meV when squeezed and by +94 meV when stretched, so its dE/d ln V is 4.87 eV and its dE/dP is −45.7 meV per GPa.", "The integral of the spin density's size, which is 0.50 μB per atom, changes by −0.60% when squeezed and by +0.57% when stretched, so d ln m/d ln V is 0.29.", "The remaining notes are on the crystal's structure and ground state.", "The magnetic order is undecided, since the lowest states are too close to rank with confidence.", "The crystal has moments on Ru, which has no U, and in our tests on such compounds the gap in r²SCAN+U was typically a third of HSE06's.", "The ground state leaves out spin–orbit coupling, which is strong on Ru, and can change or remove the moments, and with them the order and any gap."]}, "run_times": {"this_property": ["r²SCAN+U relaxation in a fixed cell, 6 runs (28 atoms, 100 k-points, spin-polarised): from 25 s (1 step) to 2.2 min (4 steps) on 16 vCPUs, summing to 5.7 min.", "r²SCAN+U single point with band energies, 3 runs (28 atoms, 100 k-points, bands at 26 k-points, spin-polarised): 21 to 33 s each on 16 vCPUs (AMD EPYC), summing to 82 s.", "Together these used 1.9 vCPU-hours."]}}